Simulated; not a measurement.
{"formula": "Sb2Se3", "space_group": "Pnma", "property": "the optical frequencies, with the atoms that move in each", "method": {"name": "lattice dynamics at Γ, starting from the crystal as relaxed in optB86b-vdW", "program": "VASP 6.6.1", "run_in": "optB86b-vdW", "as_run": ["VASP calculated the vibrations at Γ from displacements in optB86b-vdW, for the relaxed crystal."], "in_general": "The harmonic frequencies at the zone centre of the primitive cell are calculated in the ground state's own method and magnetic order, for a metal or an insulator. They leave out the longitudinal shift, anharmonicity and the rest of the zone, so they can't show that a crystal is stable. Against 15 or more crystals' measurements, r²SCAN's and HSE06's highest frequency was typically 2 or 3% off, more if soft. Our DFT code gives the force constants, or VASP the forces on displaced atoms, from which our own scripts take them. The scripts impose the crystal's symmetry and the acoustic sum rule, and find the modes."}, "notes": ["VASP calculated the vibrations at Γ from displacements in optB86b-vdW, for the relaxed crystal."], "caution": "Some of these results are doubtful; see the notes after them.", "values": {"lowest_optical_vibration_at_Γ_in_cm⁻¹": 17, "highest_vibration_at_Γ_without_the_longitudinal_shift_in_cm⁻¹": 213}, "structure": {"cell": {"a": 11.91, "b": 4.019, "c": 11.477}, "sites": [["Sb", "4c", 0.0233, 0.25, 0.1701], ["Sb", "4c", 0.3518, 0.25, 0.9598], ["Se", "4c", 0.0547, 0.25, 0.6323], ["Se", "4c", 0.2138, 0.25, 0.3028], ["Se", "4c", 0.3712, 0.25, 0.5529]], "relaxed_in": "optB86b-vdW", "starting_structure": "a measured one from the Crystallography Open Database"}, "notes_on_the_results": {"notes": ["Optical vibrations at Γ in cm⁻¹, each with the element that has the largest share of its kinetic energy: 17 (55% Sb), 28 (66% Sb), 39 (71% Sb), 40 (57% Sb), 43 (77% Sb), 44 (86% Sb), 46 (83% Sb), 51 (52% Sb), 52 (78% Sb), 53 (78% Sb), 55 (73% Sb), 56 (76% Sb), 56 (57% Sb), 60 (65% Sb), 60 (56% Se), 61 (51% Se), 71 (54% Sb), 75 (53% Sb), 81 (56% Sb), 84 (58% Se), 89 (55% Se), 90 (69% Se), 91 (63% Se), 95 (63% Se), 96 (53% Se), 103 (74% Se), 106 (95% Se), 109 (60% Se), 110 (95% Se), 115 (93% Se), 116 (92% Se), 122 (95% Se), 123 (97% Se), 126 (82% Se), 126 (89% Se), 128 (86% Se), 129 (89% Se), 138 (74% Se), 140 (74% Se), 141 (79% Se), 142 (82% Se), 148 (91% Se), 153 (91% Se), 164 (74% Se), 166 (72% Se), 170 (76% Se), 172 (76% Se), 173 (50% Se), 175 (55% Se), 178 (68% Se), 187 (61% Se), 191 (61% Se), 194 (63% Se), 198 (57% Se), 199 (57% Se), 207 (55% Se), 213 (58% Se). In a polar crystal these are the transverse frequencies.", "The lowest frequency is too near zero to tell whether the crystal would distort, since for such a vibration a real one under 20 cm⁻¹ can't be told from an imaginary one.", "Each element's frequency in cm⁻¹, if one of its atoms moved in every primitive cell, all in step, with the other atoms held, as a root mean square over sites and directions: Sb 108 and Se 129. The root mean square of all the frequencies at Γ, with the three acoustic ones as zero, is 121 cm⁻¹."], "on_the_method": {"caveats": ["The lowest frequency is too near zero to tell whether the crystal would distort, since for such a vibration a real one under 20 cm⁻¹ can't be told from an imaginary one."]}}, "run_times": {"this_calculation": ["VASP, optB86b-vdW forces in one displaced cell for Γ phonons, 40 runs (20 atoms): from 4.1 min (40 k-points) to 27 min (162 k-points) on 16 vCPUs, summing to 7.8 h."]}}